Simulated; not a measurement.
{"formula": "MgB7", "space_group": "Imma", "property": "point defect", "of": {"defect": "Si on B's site", "site": ["B", "8h", 0, 0.1411, 0.3843]}, "method": {"name": "r²SCAN supercell at one k-point, searched from several starting structures in PBEsol, corrected for its size, and set against HSE06's band edges", "program": "VASP 6.6.1, with our DFT code for the band edges and the permittivity, and pydefect 0.10.1 for the correction", "known_error": "Twenty donors' levels were 0.15 eV from measured ones on average, but the seven deeper than 0.1 eV were 0.4 off and the worst 1.4; formation energies were 0.5 eV off for Schottky and Frenkel pairs, nearly all in halides, and a like calculation of neutral oxygen vacancies was 0.8 eV off."}, "notes": ["Charges from +1 to −1 were calculated, in a supercell of 128 atoms whose images lie 10.1 Å apart. There, at one mean-value k-point, away from Γ, VASP relaxed ten defect structures with PBEsol, and then, with r²SCAN, the best at each charge that the defect held. A relaxation stops, often at its first step in the second functional, once it is predicted to gain under 4 meV more in the first or 8 meV in the second, and that gain is counted. One that runs out of steps may have up to 50 meV left. The size correction (after Kumagai and Oba) uses a static permittivity of 12 to 63 by axis. Of three sites it is on the one that is lowest at a charge of +1, by 0.15 and 0.42 eV in PBEsol. Its other charges were started only there, and on another site its levels may differ. Of the five sites that B has, only three were calculated.", "A DX centre isn't ruled out, since the search has missed that deep state of charge −1 in other such donors. Only the nearest neighbours are listed, so longer bonds may be left out.", "The remaining notes are on the crystal's structure and ground state.", "The gap in r²SCAN is typically 20 to 30% too narrow, by our tests."], "structure": {"cell": {"a": 5.957, "b": 10.437, "c": 8.1}, "sites": [["Mg", "4c", 0.25, 0.25, 0.25], ["Mg", "4e", 0, 0.25, 0.6347], ["B", "8h", 0, 0.0825, 0.1761], ["B", "8h", 0, 0.1411, 0.3843], ["B", "8h", 0, 0.1662, 0.9755], ["B", "16j", 0.1557, 0.0637, 0.8368], ["B", "16j", 0.2468, 0.078, 0.0447]], "relaxed_in": "r²SCAN", "starting_structure": "a measured one from the Crystallography Open Database"}, "values": {"host_band_gap_eV": 2.16, "stable_charges": [1, 0], "further_charges_may_be_stable": true, "transition_levels": [{"charges": "+1/0", "above_valence_band_eV": 2.15, "below_conduction_band_eV": 0.01, "kind": "shallow donor"}], "formation_energy_with_fermi_level_at_valence_band_top_eV": {"+1": 0.56, "0": 2.71}, "formation_energy_with_fermi_level_in_mid_gap_eV": 1.64, "growth_for_these_energies": {"favours_the_defect": "most", "chemical_potentials_from_elements_at_0_K_eV": {"Si": -0.03, "B": -0.14}, "in_equilibrium_with": ["solid MgB₄ from the Materials Project", "solid MgSi₂B₁₂ from the Materials Project"]}}, "ground_state": {"method": "r²SCAN", "program": "our DFT code", "energy_above_hull_meV_per_atom": 0, "magnetic_order": "none"}, "notes_on_the_results": {"notes": ["Aligned by the mean electrostatic potential, HSE06's valence-band top lies 0.46 eV below r²SCAN's, and its conduction-band bottom 0.02 eV above r²SCAN's, whose gap is 1.68 eV with the supercell's settings. Unless it is said below, a deep level stays put while those edges move, so its depth changes by that edge's shift.", "The level (+1/0) is shallow: no deeper state of its electron was found by a search that began in PBEsol, and a hydrogen-like model with a calculated band mass of 0.55 free-electron masses binds it by roughly 0.014 eV.", "At a charge of +1, it has 4 B at 1.90 to 2.23 Å, where B had 4 B at 1.74 to 2.27 Å."]}, "run_times": {"this_property": ["Our DFT code, r²SCAN single point (32 atoms, 45 k-points): 5 s on 4 vCPUs (AMD EPYC).", "Our DFT code, HSE06 single point with band energies (32 atoms, 45 k-points, bands at 7 k-points): 78 s on 16 vCPUs (AMD EPYC).", "Our DFT code, r²SCAN single point with band energies (32 atoms, 75 k-points, bands at 4 k-points): 11 s on 4 vCPUs (Intel Xeon).", "Our DFT code, r²SCAN DFPT Γ-point phonons, permittivity and Born charges with their ground state (32 atoms, 72 k-points, further k-points of its own for the field's response): 1.8 min on 16 vCPUs (AMD EPYC).", "Our DFT code, r²SCAN DFPT Γ-point phonons with their ground state (32 atoms, 256 k-points): 62 s on 16 vCPUs (AMD EPYC).", "pydefect, finite-size charge corrections, 9 runs: 2 to 3 s each on 4 vCPUs, summing to 21 s.", "Its runs, timed or not, include those on the perfect crystal, and any on an element, but not those behind its hull of competing phases."]}}